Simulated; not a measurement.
{"formula": "Ti2MnNiPd2Al2", "space_group": "P-4m2", "property": "magnetic ground state among collinear orders", "method": {"name": "r²SCAN", "program": "dft", "known_error": "On metals of V to Ni other than oxides and halides in our tests, it told rightly whether a magnet has a net moment or is an antiferromagnet in 82 of 96, made strong magnets' net moments 14% too large on average, and gave moments to 13 of 22 that have no magnetic order. Its competing phases and elements may have used any of our builds. Put on one zero, their energies agreed within 0.13 meV per atom in nine of ten, but about one magnetic run in fifty ended in another state."}, "structure": {"cell": {"a": 4.247, "c": 6.069}, "sites": [["Ti", "2g", 0, 0.5, 0.2487], ["Mn", "1a", 0, 0, 0], ["Ni", "1c", 0.5, 0.5, 0.5], ["Pd", "1b", 0.5, 0.5, 0], ["Pd", "1d", 0, 0, 0.5], ["Al", "2g", 0, 0.5, 0.7495]], "relaxed_in": "r²SCAN", "starting_structure": "a calculated one from the Open Quantum Materials Database"}, "values": {"magnetic_order": "none", "kind_of_order_is_decided_in_this_method": true, "net_moment_μB_per_formula_unit": 0.0}, "ground_state": {"method": "r²SCAN", "program": "dft", "energy_above_hull_meV_per_atom": 48}, "notes_on_the_results": {"notes": ["This is the lowest state found from six collinear starts. With the two compared states relaxed and with the full k-points, this state lies 88 meV per Mn below the state whose large Mn spins are parallel."]}}